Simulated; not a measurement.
{"formula": "V3Pd", "space_group": "Pm-3n", "property": "optical response and colour of a metal", "method": {"name": "r²SCAN", "program": "dft", "known_error": "In our tests on 21 metals, its reflectance near 633 nm missed the measured one by 4 percentage points in the median, but by 19 to 28 in copper, TiN and AuAl₂, and in an earlier test by 38 in VN."}, "notes": ["The spectrum is that of independent particles, without local fields or spin–orbit coupling. The free electrons' damping isn't calculated, but taken as 0.1 eV. The transitions between bands are smeared by 0.1 eV, and their lifetimes, which would smooth peaks and dips, are left out.", "A reflectance is a flat surface's at normal incidence, and the colour is that of its mirror reflection in daylight. They and ε are means over polarisations. The film is free-standing and has that mean ε, and the sunlight is AM1.5G. The sphere is far smaller than the wavelength, and a value for a range is a mean over photon energy.", "These are the figures of the magnetic order that is given, and can change much with that order. The plasma energy and colour can be far off if the moments are false. Its magnetic order, with its orbitals, has less symmetry than the structure, and so adds to any difference between polarisations. Domains, or warmth, would average that part out.", "The lowest plasmon is taken as the first energy at which ε₁ rises through zero with an ε₂ under 2, or under 5 if that zero is sharp. The strongest peak of energy loss can lie far higher. Over 8 eV ε₁ often grazes zero, so the plasmon can be many eV wide, and another zero could have counted. Its energy hasn't been tested against measurement.", "The remaining notes are on the crystal's structure and ground state.", "r²SCAN can give a metal moments that are too large, or that the real one lacks, and can choose the wrong order."], "caution": "The crystal's structure or ground state is in some doubt; see the notes after the results.", "values": {"unscreened_plasma_energy_of_free_electrons_eV": 2.46, "polarisation_of_plasmon_and_onset": "in the direction in which the crystal conducts best", "lowest_plasmon_eV": 10.5, "interband_onset_eV": null, "reflectance_percent": {"450 nm": 59, "550 nm": 67, "633 nm": 69, "650 nm": 69}, "permittivity_at_633_nm": {"ε1": -11, "ε2": 36}, "interband_ε2": {"0.5 eV": 127, "0.75 eV": 73, "1 eV": 58, "1.25 eV": 55, "1.5 eV": 50, "2 eV": 35, "3 eV": 17, "5 eV": 8.6}, "plasmonic_quality_−ε1/ε2_at_633_nm": 0.31, "colour_CIELAB": {"L*": 86, "a*": -2, "b*": 7, "C*": 7}, "sunlight_absorbed_by_an_opaque_piece_percent": 33, "daylight_through_a_10_nm_film_percent": 13, "width_of_hyperbolic_range_eV": null, "absorption_of_a_small_sphere_in_water_um2_per_um3": {"400 to 700 nm": 11, "700 to 1350 nm": 2.7}, "mean_interband_ε2_from_800_to_2500_nm": 67}, "structure": {"cell": {"a": 4.799}, "sites": [["V", "6c", 0.25, 0, 0.5], ["Pd", "2a", 0, 0, 0]], "relaxed_in": "r²SCAN", "starting_structure": "a measured one from the Crystallography Open Database"}, "ground_state": {"method": "r²SCAN", "program": "dft", "energy_above_hull_meV_per_atom": 4, "magnetic_order": "antiferromagnetic"}, "notes_on_the_results": {"notes": ["The free electrons' plasma energy is 2.46 eV (2.7 at 45° from b, 2.5 along a and 2.1 at 45° from b). The plasmon is given for light polarised in the direction in which the crystal conducts best. That polarisation's ε₁ first rises through zero at 0.19 eV, but with an ε₂ of 213 that is too damped to count as a plasmon. The lowest zero that is sharp, or has little loss, is the plasmon at 10.50 eV.", "For light polarised in the direction in which the crystal conducts best, the ε₂ of the transitions between bands is already over 1 at 0.3 eV, the lowest energy that is looked at, so no onset is given. A clear window, in which it stays under 1 just above the plasmon, is looked for only where the plasmon lies under 5 eV.", "The absorption of a small sphere of it in water has no strong, clear peak between 0.5 and 5 eV, but rises to 60 μm² per μm³ by 5 eV. The sphere's plasmon needs ε₁ near −3.5 and a small ε₂.", "From 0.48 eV to 0.94 eV, ε₁ is negative for one polarisation and positive for another, and that is the widest of several such stretches. But to count as hyperbolic it has to be larger in size than ε₂ in both, and no such range is 0.05 eV wide. Within that stretch it comes nearest at 0.68 eV, where ε is −3.7 + 79i at 45° from b and 3.5 + 79i at 45° from b.", "The order of its spins splits polarisations that the structure makes alike, so its contrast between polarisations and any hyperbolic range may owe something to that order, and aren't given as values.", "The remaining notes are on the crystal's structure and ground state.", "Learned potentials relaxed some other structures of this formula and put them higher, and DFT didn't calculate them, so one may still be lower."]}, "run_times": {"this_property": ["r²SCAN single point with independent-particle optics (8 atoms, 864 k-points, 75 empty bands, spin-polarised): 24 min on 16 vCPUs (AMD EPYC)."]}}